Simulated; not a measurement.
{"guest": "O", "face": "IrSi(011)", "about": "O on the face and between the atoms under it. That bears on whether it gathers at the face of a growing film of IrSi, or is buried in it. The face was cut from the crystal with a = 5.56, b = 3.29, c = 6.27 Å, with Si outermost.", "coverage": "4 O atoms in the cell, or 5.1 on each nm². One goes under the face while the others stay on their sites.", "method": "Plane-wave PAW DFT in VASP 6.6.1, with its usual datasets at 450 eV. rev-vdW-DF2 made the structures, from the proposals of the learned potential PET-MAD. RPBE, BEEF-vdW and r²SCAN+rVV10 are single points on those, with all lengths scaled to each one's own lattice. The face is an ideal one, in a small cell with no other defect, and energies are electronic unless they say otherwise. The slab is Ir32Si32, 10.3 Å thick with its lowest 20 atoms held, in a cell of 0.79 nm² by 24.1 Å. Its k-mesh is 3×3 for structures and 4×4 shifted for energies, which are extrapolated from a Gaussian smearing of 0.2 eV, and have a dipole correction. The slab's runs have no spin, and each state was tested for a magnet from one start in rev-vdW-DF2. Against rev-vdW-DF2's, lengths are +0.6% in RPBE, +0.3% in BEEF-vdW, -0.5% in r²SCAN+rVV10. A depth is measured from the surface that a ball of radius 4 Å traces as it rolls over the film's nuclei. An atom is on the face where that is negative, shallow down to 2.15 Å, and deep from there to 4.3 Å.", "search": "PET-MAD relaxed 64 layers on the lone atom's sites, and DFT 1 of them. The layer is the lowest whose atoms all stay apart and on the face. It was then lowered by 3 moves of a single atom each to a better site on the face. The atom that goes under is PET-MAD's most weakly bound, among those whose removal moves no other by over 0.9 Å, if there are any. PET-MAD relaxed 480 starts of that atom, on the face and under it, and found 141 minima that leave the other atoms on their sites. DFT relaxed the lowest few of each zone. A zone's state is the lowest that ended there. Any structure in which whole planes of the film had slid was set aside, even if lower, since these values are for the unfaulted film. PET-MAD then tried 96 bands between near minima, and 48 pushes of the atom. A top is the highest saddle that DFT converged on the lowest route that was found between two states, and was followed down on both sides. A route may begin at any site on the face whose depth is less than −0.8 Å, since moves along the face are taken to be easier. A lower state or route may exist, and a hop this near the face needn't have the bulk's barrier. Last, as a test, each buried state with a film atom over 0.6 Å off its clean site was shaken at random, by about 0.08 Å an atom, and relaxed again. One such shake can miss an unstable state.", "known_errors": ["Our check against measurements, mostly quoted ones, had only lone atoms in pure metals, with no halogen and only two on a lattice site. It added the interstitials' zero-point energies. For the deepest H's energy against the enthalpy of solution in the bulk, in 14 cases (H), rev-vdW-DF2 was off by a mean 0.11 eV (24% of their mean size), and by 21% in the changes between them, which met our mark. The first figure is 42% in RPBE, 52% in BEEF-vdW and 23% in r²SCAN+rVV10. For the face's state against the deepest, beside the enthalpy of segregation, in 15 cases (C, S, Si and H), rev-vdW-DF2 was off by a mean 0.29 eV (23% of their mean size), and by 56% in the changes between them, which missed our mark. The first figure is 25% in RPBE, 25% in BEEF-vdW and 30% in r²SCAN+rVV10. Those on a lattice site were off by 0.70 eV (50%) and 0.75 eV (79%), against measurements that we had marked beforehand as weak.", "For the barriers against measured ones, most of which are of diffusion in the bulk and were set beside the inner hop's, in 15 cases (C, H, N and O), rev-vdW-DF2 was off by a mean 0.24 eV (18% of their mean size), and by 34% in the changes between them, which missed our mark. The first figure is 17% in RPBE, 19% in BEEF-vdW and 19% in r²SCAN+rVV10.", "In random samples, the differences between a case's states and tops moved by a mean 0.01 eV (1% of their mean size) and at most 0.10 eV, in 174 cases, with two more k-points each way in rev-vdW-DF2. Lone atoms' formation energies then moved by a mean 0.01 eV (1% of their mean size) and at most 0.14 eV, in 171 cases. The Bader charges' grid wasn't tested.", "Our DFT code, a second code with its own datasets, differed on the energies between states and tops by a mean 0.02 eV (1% of their mean size) and at most 0.14 eV, in 122 cases, and in r²SCAN+rVV10 by a mean 0.02 eV (1% of their mean size) and at most 0.15 eV, in 122 cases. It didn't repeat the formation energies.", "On lattice sites, a larger slab moved those differences in rev-vdW-DF2 by a mean 0.11 eV (13% of their mean size) and at most 0.53 eV, in 18 cases, and the formation energies by a mean 0.09 eV (5% of their mean size) and at most 0.59 eV, in 20 cases.", "Between the atoms, a larger slab moved those differences in rev-vdW-DF2 by a mean 0.08 eV (4% of their mean size) and at most 0.37 eV, in 9 cases, and the formation energies by a mean 0.05 eV (4% of their mean size) and at most 0.20 eV, in 9 cases.", "With three times the starts, on the same potential, 1 of 119 states and 1 of 15 tops were new or over 0.05 eV lower."], "states": {"on the face": {"mean_formation_energy_eV": {"from": "H2O less H2, in the gas", "rev-vdW-DF2": -0.16, "RPBE": 0.16, "BEEF-vdW": -0.11, "r²SCAN+rVV10": -0.22, "range": "0.38 eV, 234% of their mean size", "signs": "differ"}, "in_rev-vdW-DF2": {"depth_Å": -1.5, "height_over_the_clean_face's_outermost_atoms_Å": 1.0, "nearest_neighbours_Å": {"Si": [1.63]}, "nearest_other_guest_Å": 3.53, "bader_charge_e": -1.22, "largest_move_of_a_film_atom_Å": 1.8, "strain_energy_of_the_film_without_its_guests_on_the_structures_mesh_eV": 3.02, "wavenumbers_cm-1": "195 344 721", "it_and_its_neighbours_Å": "O 0.00 0.00 1.00; Si 1.32 0.17 0.06; O 3.43 4.35 0.83; O -3.62 -1.89 1.60; O -0.99 -3.36 1.44"}}, "shallow": {"energy_over_that_on_the_face_eV": {"rev-vdW-DF2": 1.02, "RPBE": 1.22, "BEEF-vdW": 1.1, "r²SCAN+rVV10": 1.02, "range": "0.20 eV, 18% of their mean size", "signs": "agree"}, "in_rev-vdW-DF2": {"depth_Å": 1.08, "height_over_the_clean_face's_outermost_atoms_Å": -1.7, "nearest_neighbours_Å": {"Si": [1.7], "Ir": [2.11]}, "nearest_other_guest_Å": 2.69, "bader_charge_e": -1.21, "largest_move_of_a_film_atom_Å": 1.58, "strain_energy_of_the_film_without_its_guests_on_the_structures_mesh_eV": 3.42, "wavenumbers_cm-1": "242 392 635", "it_and_its_neighbours_Å": "O 0.00 0.00 -1.70; Si -0.84 -0.52 -0.32; Ir 1.57 -1.09 -0.80; O -0.79 0.82 0.74; O -1.03 3.26 1.64; O 1.62 1.91 1.45"}}, "deep": {"energy_over_that_on_the_face_eV": {"rev-vdW-DF2": 1.81, "RPBE": 2.0, "BEEF-vdW": 1.98, "r²SCAN+rVV10": 1.9, "range": "0.19 eV, 10% of their mean size", "signs": "agree"}, "in_rev-vdW-DF2": {"depth_Å": 3.36, "height_over_the_clean_face's_outermost_atoms_Å": -4.12, "nearest_neighbours_Å": {"Si": [1.68], "Ir": [2.12]}, "nearest_other_guest_Å": 5.6, "bader_charge_e": -1.24, "largest_move_of_a_film_atom_Å": 1.65, "strain_energy_of_the_film_without_its_guests_on_the_structures_mesh_eV": 4.69, "wavenumbers_cm-1": "306 432 632", "it_and_its_neighbours_Å": "O 0.00 0.00 -4.12; Si -0.73 -1.48 -4.46; Ir -1.11 0.93 -2.57; O -1.43 1.97 0.92; O 0.50 -4.32 1.76; O 1.00 3.06 1.61"}}}, "barriers": {"rates": "By transition-state theory for one atom, at kT/h over the highest in free energy of the top and the two states, with no tunnelling or count of equivalent paths. Only that atom vibrates, harmonically and as in rev-vdW-DF2, with modes under 50 cm⁻¹ raised to that. At a top it has the two modes across its own motion.", "°C": [200, 300, 400], "from the face to the shallow state": {"route": "PET-MAD's route has 3 saddles, of which DFT tried the highest 1. DFT tried the tops of 2 routes.", "inward": {"no_single_barrier_or_rate": "In rev-vdW-DF2 on the structures' mesh, the route passes a minimum 0.28 eV under this state, at a depth of -1.1 Å, from which it has to climb 1.58 eV. That minimum would hold the atom, and the top's height wouldn't give the time that this way takes.", "top_over_this_state_eV": {"rev-vdW-DF2": 1.3, "RPBE": 1.36, "BEEF-vdW": 1.27, "r²SCAN+rVV10": 1.37, "range": "0.10 eV, 8% of their mean size"}}, "outward": {"no_single_barrier_or_rate": "On PET-MAD the route passes a minimum 1.5 eV under this state, at a depth of -1.1 Å, from which it has to climb 0.8 eV. If it is that deep, it would hold the atom, and the top's height wouldn't give the time that this way takes.", "top_over_this_state_eV": {"rev-vdW-DF2": 0.28, "RPBE": 0.15, "BEEF-vdW": 0.16, "r²SCAN+rVV10": 0.34, "range": "0.19 eV, 82% of their mean size"}}, "top_in_rev-vdW-DF2": {"depth_Å": 1.08, "height_over_the_clean_face's_outermost_atoms_Å": -1.3, "nearest_neighbours_Å": {"Si": [1.73], "Ir": [2.14]}, "nearest_other_guest_Å": 2.78, "bader_charge_e": -1.21, "largest_move_of_a_film_atom_Å": 1.66, "strain_energy_of_the_film_without_its_guests_on_the_structures_mesh_eV": 3.41, "wavenumbers_cm-1": "367 381", "it_and_its_neighbours_Å": "O 0.00 0.00 -1.30; Si -0.72 -0.67 0.12; Ir 1.69 -1.18 -0.73; O -0.31 0.27 1.45; O -1.01 2.99 1.72; O 1.68 2.05 1.24"}, "minima_on_its_two_sides_in_rev-vdW-DF2": {"outer": {"is": "with a further guest on another site", "depth_Å": 0.51, "eV_against_the_top_on_the_structures_mesh": -0.77}, "inner": {"is": "shallow", "depth_Å": 1.09, "eV_against_the_top_on_the_structures_mesh": -0.24}}}, "from the shallow state to the deep state": {"route": "PET-MAD's route has 5 saddles, of which DFT tried the highest 3. DFT tried the tops of 3 routes.", "inward": {"no_single_barrier_or_rate": "In rev-vdW-DF2 on the structures' mesh, the route passes a minimum 0.53 eV under this state, at a depth of 0.5 Å, from which it has to climb 1.96 eV. That minimum would hold the atom, and the top's height wouldn't give the time that this way takes.", "top_over_this_state_eV": {"rev-vdW-DF2": 1.44, "RPBE": 1.47, "BEEF-vdW": 1.59, "r²SCAN+rVV10": 1.71, "range": "0.27 eV, 17% of their mean size"}}, "outward": {"no_single_barrier_or_rate": "In rev-vdW-DF2 on the structures' mesh, the route passes a minimum 0.33 eV under this state, at a depth of 3.4 Å, from which it has to climb 0.98 eV. That minimum would hold the atom, and the top's height wouldn't give the time that this way takes.", "top_over_this_state_eV": {"rev-vdW-DF2": 0.66, "RPBE": 0.69, "BEEF-vdW": 0.71, "r²SCAN+rVV10": 0.83, "range": "0.17 eV, 24% of their mean size"}}, "top_in_rev-vdW-DF2": {"depth_Å": 4.13, "height_over_the_clean_face's_outermost_atoms_Å": -4.65, "nearest_neighbours_Å": {"Si": [1.76, 2.04], "Ir": [2.11]}, "nearest_other_guest_Å": 6.22, "bader_charge_e": -1.31, "largest_move_of_a_film_atom_Å": 1.65, "strain_energy_of_the_film_without_its_guests_on_the_structures_mesh_eV": 4.37, "wavenumbers_cm-1": "426 509", "it_and_its_neighbours_Å": "O 0.00 0.00 -4.65; Si 0.17 -1.71 -4.30; Si -1.86 0.82 -4.45; Ir 0.04 0.49 -2.59; O -0.33 0.80 1.64; O -1.22 3.61 1.79; O 1.16 2.93 0.72"}, "minima_on_its_two_sides_in_rev-vdW-DF2": {"outer": {"is": "with one of the film's atoms moved by over 1.5 Å", "depth_Å": 3.78, "eV_against_the_top_on_the_structures_mesh": -0.61}, "inner": {"is": "with a further guest on another site", "depth_Å": 3.36, "eV_against_the_top_on_the_structures_mesh": -0.98}}}}, "doubts": ["Some of these results are doubtful; see the notes after them."], "notes_on_the_results": {"doubts": ["The layer has rebuilt the face, with one of the film's atoms 1.8 Å off its clean site. The film's sites are counted from that form, and other such forms may be lower.", "The state on the face isn't the lowest that was found. A structure with one of the film's atoms moved by over 1.5 Å lies 0.86 eV lower, in rev-vdW-DF2 on the structures' mesh, and such structures weren't sought for themselves.", "The shallow state has a whole plane of the film shifted sideways by 0.3 Å, so its energy may depend on the slab's size.", "The shallow state isn't the lowest that was found. A structure with a further guest on another site lies 0.53 eV lower, in rev-vdW-DF2 on the structures' mesh, and such structures weren't sought for themselves.", "The deep state has a whole plane of the film shifted sideways by 0.5 Å, so its energy may depend on the slab's size.", "The deep state isn't the lowest that was found. A structure with a further guest on another site lies 0.33 eV lower, in rev-vdW-DF2 on the structures' mesh, and such structures weren't sought for themselves.", "The top before the shallow state has a whole plane of the film shifted sideways by 0.5 Å, so its energy may depend on the slab's size.", "The top before the shallow state is mainly a motion of other atoms than the one that goes in, so its prefactors are rough.", "The top before the deep state has a whole plane of the film shifted sideways by 0.7 Å, so its energy may depend on the slab's size."]}, "run_times": ["rev-vdW-DF2 single points on a crystal at several volumes in VASP (8 atoms): 931 s on 16 vCPUs (AMD EPYC).", "RPBE single points on a crystal at several volumes in VASP (8 atoms): 225 s on 16 vCPUs (AMD EPYC).", "BEEF-vdW single points on a crystal at several volumes in VASP (8 atoms): 875 s on 16 vCPUs (AMD EPYC).", "r²SCAN+rVV10 single points on a crystal at several volumes in VASP (8 atoms): 589 s on 16 vCPUs (AMD EPYC).", "a search with the learned potential PET-MAD, 15 runs (64 to 68 atoms): 19 to 3,407 s each on 16 vCPUs (AMD EPYC, Intel Xeon).", "rev-vdW-DF2 relaxation of a slab in VASP, with the learned potential PET-MAD choosing the steps, 28 runs (64 to 68 atoms): 417 to 1,590 s each on 16 vCPUs (AMD EPYC, Intel Xeon).", "rev-vdW-DF2 single point on a slab in VASP, with Bader's charges by critic2, 7 runs (64 to 68 atoms): 573 to 897 s each on 16 vCPUs (AMD EPYC, Intel Xeon).", "RPBE, BEEF-vdW and r²SCAN+rVV10 single points on a slab in VASP, 6 runs (64 to 68 atoms): 1,729 to 4,165 s each on 16 vCPUs (AMD EPYC).", "rev-vdW-DF2 test for spin in VASP (64 atoms): 1,241 s on 16 vCPUs (AMD EPYC).", "rev-vdW-DF2 test for spin, force constants of a guest, and single point without it in VASP, 5 runs (68 atoms): 2,365 to 2,661 s each on 16 vCPUs (AMD EPYC, Intel Xeon).", "rev-vdW-DF2 search for a saddle in VASP, with the learned potential PET-MAD choosing the steps, 7 runs (68 atoms): 1,505 to 2,370 s each on 16 vCPUs (AMD EPYC, Intel Xeon).", "rev-vdW-DF2 relaxations from a saddle's two sides in VASP, with the learned potential PET-MAD choosing the steps, 2 runs (68 atoms): 2,222 to 3,189 s each on 16 vCPUs (Intel Xeon).", "rev-vdW-DF2 relaxation of a molecule, and its single points in four functionals, in VASP, 2 runs (2 to 3 atoms): 132 to 209 s each on 16 vCPUs (AMD EPYC)."]}